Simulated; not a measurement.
{"formula": "Zr4Ti2C3Sb3", "space_group": "C2/c", "property": "plasma frequency and Fermi velocity", "method": {"name": "r²SCAN", "program": "The DFT code and BoltzTraP2 26.3.1", "known_error": "In our tests on 28 metals, its plasma frequencies missed the measured ones by 13% in the median and were mostly too high, most of all in the magnets Fe and FeSn, at 1.7 and 2.6 times the measured."}, "notes": ["BoltzTraP2 interpolated the bands from 1024 irreducible k-points. The sums over the Fermi surface are at 300 K, without spin–orbit coupling. The plasma frequency is Drude's, unscreened. All electrons are taken to have one mean free path λ, which isn't calculated. Correlations that make electrons heavier are left out."], "structure": {"cell": {"a": 10.169, "b": 5.869, "c": 14.101, "beta": 103.87}, "sites": [["Zr", "8f", 0.1132, 0.0824, 0.0891], ["Zr", "8f", 0.2198, 0.0837, 0.4109], ["Ti", "8f", 0.0573, 0.4166, 0.9208], ["C", "4c", 0.25, 0.25, 0], ["C", "8f", 0.0802, 0.2592, 0.5], ["Sb", "4e", 0, 0.8959, 0.25], ["Sb", "8f", 0.1565, 0.4265, 0.2497]], "relaxed_in": "r²SCAN", "starting_structure": "a calculated one from the Open Quantum Materials Database"}, "values": {"plasma_frequency_eV": 3.95, "rms_fermi_velocity_1e5_m_per_s": 4.39, "resistivity_times_mean_free_path_1e-16_ohm_m2": 14.5, "lowest_plasma_frequency_eV": 2.87, "highest_plasma_frequency_eV": 4.41, "resistivity_times_mean_free_path_along_best_axis_1e-16_ohm_m2": 11.6, "resistivity_times_mean_free_path_along_worst_axis_1e-16_ohm_m2": 27.4}, "ground_state": {"method": "r²SCAN", "program": "dft", "energy_above_hull_meV_per_atom": 68, "magnetic_order": "none"}, "notes_on_the_results": {"notes": ["The plasma frequency is 4.41 eV at 2° from a, 4.37 along b and 2.87 at 2° from the normal to the ab plane, with a root mean square of 3.95. On their own k-mesh, these sums have 0.53 states per eV and atom at the Fermi level.", "The resistivity times λ is 11.6 × 10⁻¹⁶ Ω m² at 2° from a, 11.8 along b and 27.4 at 2° from the normal to the ab plane, with a harmonic mean of 14.5."]}, "run_times": {"this_property": ["r²SCAN single point with band energies, 8 runs (24 atoms, 120 k-points): from 33 s (bands at 148 k-points) to 3.4 min (bands at 320 k-points) on 16 vCPUs (Intel Xeon), summing to 13 min.", "BoltzTraP2, band interpolation and Boltzmann transport, 4 runs (24 atoms): from 2 s (11 bands, 57 irreducible k-points) to 6 s (12 bands, 1,024 irreducible k-points) on 4 vCPUs (AMD EPYC), summing to 14 s.", "Together these used 3.6 vCPU-hours."]}}